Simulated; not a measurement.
{"formula": "HgGa4As4Se", "space_group": "R3m", "property": "effective masses", "method": {"name": "r²SCAN+rVV10 without spin–orbit coupling or phonons, as the bare bands' conductivity masses, averaged over each edge's carriers at 300 K", "program": "The DFT code and BoltzTraP2 26.3.1", "known_error": "In our tests against HSE06 with spin–orbit coupling, r²SCAN's mean masses were 8% off for the electrons of 12 semiconductors and 13% off for the holes of nine, which were mostly too light."}, "notes": ["A carrier's mass is the harmonic mean over directions.", "The distance to the next band is the least at one k-point, among the states within 0.1 eV of the edge.", "Spin–orbit coupling on its heavy atoms can change the masses markedly.", "Spin–orbit coupling splits a degenerate valence top, and can make the holes' density-of-states mass lighter.", "The remaining notes are on the crystal's structure and ground state.", "Without spin–orbit coupling, a narrow gap in r²SCAN+rVV10 of a compound of Sb, Te, Hg or Tl can be too wide as well as too narrow.", "With spin–orbit coupling a gap in r²SCAN+rVV10 is usually too narrow, so it needn't be nearer the real one than the gap without."], "structure": {"cell": {"a": 4.026, "c": 50.367}, "sites": [["Hg", "3a", 0, 0, 0], ["Ga", "3a", 0, 0, 0.1949], ["Ga", "3a", 0, 0, 0.3992], ["Ga", "3a", 0, 0, 0.5925], ["Ga", "3a", 0, 0, 0.7971], ["As", "3a", 0, 0, 0.0503], ["As", "3a", 0, 0, 0.2436], ["As", "3a", 0, 0, 0.4479], ["As", "3a", 0, 0, 0.8457], ["Se", "3a", 0, 0, 0.6403]], "relaxed_in": "r²SCAN+rVV10", "starting_structure": "a calculated one, made by putting other elements into a structure from the Materials Project or the Crystallography Open Database and relaxing it with the learned potential PET-OMat"}, "values": {"electron_mass_mₑ": 0.05, "electron_masses_by_direction_mₑ": {"in the ab plane": 0.048, "along c": 0.054}, "electron_density_of_states_mass_mₑ": 0.046, "effective_density_of_conduction_states_at_300_K_per_cm3": 2.4e+17, "conduction_bottom_at": "Γ", "distance_to_the_next_conduction_band_eV": 0.53, "hole_mass_mₑ": 0.44, "hole_masses_by_direction_mₑ": {"in the ab plane": 0.33, "along c": 1.4}, "hole_density_of_states_mass_mₑ": 1.1, "effective_density_of_valence_states_at_300_K_per_cm3": 2.7e+19, "valence_top_at": "Γ", "distance_to_the_next_valence_band_eV": 0.0}, "ground_state": {"method": "r²SCAN+rVV10", "program": "dft", "energy_above_hull_meV_per_atom": 17, "magnetic_order": "none"}, "notes_on_the_results": {"notes": ["Two bands meet at the valence top."]}, "run_times": {"this_property": ["r²SCAN+rVV10 single point with band energies (10 atoms, 121 k-points, bands at 28 k-points): 35 s on 4 vCPUs (AMD EPYC).", "r²SCAN+rVV10 single point with band energies, 5 runs (10 atoms, 121 k-points): from 20 s (bands at 101 k-points) to 44 s (bands at 320 k-points) on 16 vCPUs (AMD EPYC), summing to 2.8 min.", "BoltzTraP2, band interpolation and Boltzmann transport (10 atoms, 6 bands, 502 irreducible k-points): 14 s on 4 vCPUs (AMD EPYC).", "Together these used 47 vCPU-minutes."]}}